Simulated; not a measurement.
{"step": "SiF3N(CH3)2* → SiF2N(CH3)2* + F*", "face": "PtSi(011)", "about": "Part of a network of reactions for the thermal atomic layer deposition of PtSi on itself. The slab was cut from the crystal at rev-vdW-DF2's lattice (a = 5.657, b = 3.626, c = 5.967 Å), and is 8.2 Å thick, with its lowest 50% of atoms held and Si outermost. In rev-vdW-DF2 it had the lowest surface energy of 37 endings of 9 low-index faces that aren't polar, each in its smallest cell, at chemical potentials midway between those of the film's equilibria with its two neighbouring solids. In rev-vdW-DF2's tests of this slab with Cl, CO and an adatom, a finer k-mesh than the energies' moved an energy of adsorption by up to 0.02 eV (1.4%), and more held layers by 0.11 eV (9.7%), where the percentages are of those energies' mean size.", "method": "Plane-wave PAW DFT in our DFT code. rev-vdW-DF2 made the structures and vibrations, from starts that learned potentials proposed, and r²SCAN+rVV10, optB88-vdW and RPBE are single points on those structures. optB88-vdW is close kin to rev-vdW-DF2, so their agreement shows little, and RPBE has no dispersion, so it binds large fragments too weakly. A star marks what is adsorbed. Each fragment is alone in its cell on a clean face, where a film that grows is crowded and rough. Energies are electronic, with no zero-point energy unless they say so. The slab is Pt48Si48, with its lowest 48 atoms held, in a cell of 1.58 nm² by 25 Å, with a dipole correction. Its k-mesh is 2×2 shifted for structures and 2×2 shifted for energies, which are extrapolated from a Gaussian smearing of 0.2 eV. Each energy had a search for lower electronic states. rev-vdW-DF2's also tested for a magnet, and the other methods have spin only where it found one. Wavenumbers are with the slab held still, so by the reduced mass the stretch of a bond to one of its atoms is too low, by up to about half where that atom is much the lighter. Reactants and products are each at their lowest found, and apart, from runs that aren't among those timed here. For a metal complex that any cycle doses, a whole silane, H2, O2, O3 and N2O, that is only among the forms in which it lands from the gas. Free molecules and solids were relaxed in rev-vdW-DF2 too, in cells and meshes of their own, and each method has one cutoff for them and the slab. Atoms count as bonded within 1.22 times the sum of their covalent radii plus 0.1 Å, and hollows of different stacking aren't told apart.", "search": "The learned potential PET-MAD began 18 scans and 40 guesses with the bonds half made, and refined the lowest, which it also tried at 24 other places. Another learned potential climbed from 32 copies of the lowest tops. DFT tried 3 of the lowest paths, and a lower one may exist. Moves between sites and conformers are taken to be faster than the step. One calculator jumped between all these structures, which is the likely cause of any warning on its trajectory's energy.", "known_errors": ["Against 15 barriers of small molecules on Ru, Rh, Ir and NiAl, derived from measurements (three are those of functionals that match molecular beams, one of them RPBE), the mean absolute error was 0.41 eV (46% of the mean size) in rev-vdW-DF2, 0.50 (55%) in r²SCAN+rVV10, 0.35 (39%) in optB88-vdW and 0.16 (18%) in RPBE. On average rev-vdW-DF2 put the 7 from the gas 0.56 eV (77%) too low, the 5 splittings on the surface 0.29 eV (31%) too low and the 3 recombinations 0.28 eV (22%) too high. In rev-vdW-DF2, 29 differences between them of over 0.2 eV (0.87 on average) were 58% off, and 86% had the right sign. So rev-vdW-DF2 missed our pass mark (0.2 eV and 25%, with differences under 50% off and 85% right in sign). RPBE met it. Trends between faces are barely tested. No measured case had a halogen, a precursor or a large ligand, or was on Mo or a silicide.", "A random 162 steps were searched again on PET-MAD alone, about three times as hard and from another seed. In rev-vdW-DF2 its top was over 0.1 eV lower (about 14% of a typical barrier) in 24, and that much higher in 11. Only 10 of the lower ones were converged saddles that lead to the products, and those were at most 0.5 eV lower.", "As a test of the program alone, VASP made r²SCAN+rVV10 single points on the same structures for 1099 steps of smaller fragments without spin. Its barriers differed from our DFT code's by a mean 0.004 eV (0.6% of their mean size), and by at most 0.03."], "outcome": "The top is a saddle that was converged on DFT's forces, with a negative curvature along its mode. DFT relaxations from its two sides gave the structures before and after it. Those could stop at 0.05 eV/Å, so either may be a shelf and no true minimum.", "top_above_the_reactants_eV": {"r²SCAN+rVV10": 0.47, "optB88-vdW": 0.49, "RPBE": 0.59}, "top_above_the_free_molecule_eV": {"r²SCAN+rVV10": -0.62, "optB88-vdW": -0.4, "RPBE": 0.84, "signs": "differ, but only by RPBE's"}, "reaction_energy_eV": {"rev-vdW-DF2": -1.17, "r²SCAN+rVV10": -1.25, "optB88-vdW": -1.11, "RPBE": -1.1, "range": "0.15 eV, 13% of their mean size (0.14 eV without RPBE)", "signs": "agree"}, "rates": {"about": "By transition-state theory, at kT/h over the highest in free energy of the top and the two sides, with no tunnelling, diffusion or count of equivalent paths. Where two fragments meet, a constant is per site, and is to be multiplied by both coverages. The adsorbate's atoms vibrate harmonically on a rigid slab, with imaginary modes and those under 50 cm⁻¹ raised to that, which understates the entropy of what is loosely bound.", "°C": [200, 300, 400], "forward": {"rev-vdW-DF2_zero_point_change_to_the_top_eV": -0.03, "rev-vdW-DF2_prefactor_over_the_top_at_300_°C_per_s": "1.8e+12", "log10_rate_constant_per_s": {"rev-vdW-DF2": [8.1, 8.8, 9.4], "r²SCAN+rVV10": [7.6, 8.4, 9.0], "optB88-vdW": [7.4, 8.3, 8.9], "RPBE": [6.3, 7.3, 8.1], "range": [1.8, 1.5, 1.3], "range_without_RPBE": [0.7, 0.5, 0.5]}}, "backward": {"rev-vdW-DF2_zero_point_change_to_the_top_eV": -0.01, "rev-vdW-DF2_prefactor_over_the_top_at_300_°C_per_s": "5.6e+12", "log10_rate_constant_per_s": {"rev-vdW-DF2": [-4.1, -1.2, 0.9], "r²SCAN+rVV10": [-5.5, -2.3, 0.0], "optB88-vdW": [-4.2, -1.2, 0.9], "RPBE": [-5.2, -2.1, 0.1], "range": [1.4, 1.1, 0.9], "range_without_RPBE": [1.4, 1.1, 0.9]}}, "from_the_gas": {"about": "Of an ideal gas that is trapped at every collision, and then either leaves or takes this step, on 15 sites a nm².", "collisions_per_site_and_s_at_10_Pa": [7100.0, 6500.0, 6000.0], "log10_chance_per_collision": {"rev-vdW-DF2": [-2.0, -2.6, -3.0], "r²SCAN+rVV10": [-0.2, -0.7, -1.3], "optB88-vdW": [-2.0, -2.6, -2.9], "RPBE": [-15.1, -13.4, -12.2], "range": [14.9, 12.7, 10.9], "range_without_RPBE": [1.8, 1.9, 1.7]}}}, "in_rev-vdW-DF2": {"apart": {"SiF3N(CH3)2*": "N to 1 Si", "SiF2N(CH3)2*": "N to 1 Si; Si to 1 Pt and 1 Si", "F*": "F to 1 Si"}, "along_the_path": {"before": {"parting_Si10–F12_Å": 1.57, "bonded": "N to 1 Si"}, "top": {"eV_against_the_top_on_the_structures_mesh": 0.0, "parting_Si10–F12_Å": 1.67, "bonded": "N to 1 Si; Si to 1 Pt"}, "after": {"eV_against_the_top_on_the_structures_mesh": -1.67, "parting_Si10–F12_Å": 3.37, "bonded": "N to 1 Si; Si to 1 Pt and 1 Si; F to 1 Si"}}, "at_the_top": {"bonds_to_the_slab_Å": {"N5–Si(s)": [1.9], "Si10–Pt(s)": [2.74]}, "own_bonds_Å": {"C1–N5": 1.5, "N5–C6": 1.5, "N5–Si10": 1.92, "Si10–F11": 1.64, "Si10–F12": 1.67, "Si10–F13": 1.61}, "bader_charge_e": -0.41, "bader_charges_e": {"C1": 0.26, "N5": -1.52, "C6": 0.25, "Si10": 2.89, "F11": -0.84, "F12": -0.87, "F13": -0.86}, "work_function_eV": {"clean": 5.07, "with_it": 4.78}, "d_band_centre_of_the_bonded_atoms_when_clean_eV": -3.52, "largest_move_of_a_slab_atom_Å": 0.18, "wavenumbers_cm-1": "62i 29 53 67 101 132 169 217 226 261 265 276 280 299 401 415 476 591 653 752 839 848 971 1076 1085 1160 1201 1384 1411 1422 1432 1443 1451 2941 2948 3019 3027 3044 3058", "structure_Å": "C1 0.00 0.00 2.53; H2 0.23 1.06 2.34; H3 0.10 -0.24 3.59; H4 -1.03 -0.20 2.19; N5 0.96 -0.84 1.74; C6 2.36 -0.60 2.22; H7 2.63 0.45 2.03; H8 2.41 -0.82 3.30; H9 3.06 -1.24 1.67; Si10 0.60 -2.72 1.92; F11 0.69 -2.57 3.55; F12 -1.04 -3.02 2.00; F13 1.72 -3.88 1.88; Si(s) 0.77 -0.53 -0.12; Pt(s) 0.56 -2.85 -0.81"}}, "notes": ["SiF3N(CH3)2* is taken as it lands from the gas, with no full bond from its Si to the slab. A form with one may be much lower, and may be the one in which it lands on another face.", "In RPBE the reactant lies above the free molecule at this structure, so that method's rates here mean little."], "run_times": ["a search for a fragment's poses with the learned potential PET-MAD (109 atoms): 858 s on 16 vCPUs (AMD EPYC).", "a search for a step's saddles with the learned potential PET-MAD (109 atoms): 1,572 s on 16 vCPUs (AMD EPYC).", "rev-vdW-DF2 search for a saddle and its ends in our DFT code, with the learned potential PET-MAD choosing the steps, 2 runs (109 atoms): 1,140 to 5,570 s each on 16 vCPUs (Intel Xeon).", "rev-vdW-DF2 relaxation of a slab in our DFT code (96 atoms): 43 s on 16 vCPUs (AMD EPYC).", "rev-vdW-DF2 single point on a slab in our DFT code, with a search for lower electronic states, 3 runs (96 to 109 atoms): 25 to 500 s each on 16 vCPUs (AMD EPYC, Intel Xeon).", "r²SCAN+rVV10 single point on a slab in our DFT code, with a search for lower electronic states, 2 runs (96 to 109 atoms): 137 to 194 s each on 16 vCPUs (AMD EPYC).", "optB88-vdW single point on a slab in our DFT code, with a search for lower electronic states, 2 runs (96 to 109 atoms): 42 to 68 s each on 16 vCPUs (AMD EPYC).", "RPBE single point on a slab in our DFT code, with a search for lower electronic states, 2 runs (96 to 109 atoms): 25 to 42 s each on 16 vCPUs (AMD EPYC, Intel Xeon).", "searches for saddles and their ends with a learned potential, and not DFT (109 atoms): 22 s on one shared H100.", "rev-vdW-DF2 force constants of an adsorbate by finite differences in our DFT code, 3 runs (109 atoms): 544 to 2,272 s each on 16 vCPUs (AMD EPYC, Intel Xeon)."]}